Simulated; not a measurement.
{"formula": "NaMg2RhH8", "space_group": "P-3m1", "property": "effective masses", "method": {"name": "r²SCAN without spin–orbit coupling or phonons, as the bare bands' conductivity masses, averaged over each edge's carriers at 300 K", "program": "The DFT code and BoltzTraP2 26.3.1", "known_error": "We have no test on the edges of a gap that may lie between d levels, whose masses depend strongly on the functional."}, "notes": ["A carrier's mass is the harmonic mean over directions.", "The distance to the next band is the least at one k-point, among the states within 0.1 eV of the edge.", "The remaining notes are on the crystal's structure and ground state.", "The gap in r²SCAN is typically 20 to 30% too narrow, by our tests."], "values": {"electron_mass_mₑ": 0.55, "electron_masses_by_direction_mₑ": {"in the ab plane": 0.47, "along c": 0.88}, "electron_density_of_states_mass_mₑ": 1.2, "effective_density_of_conduction_states_at_300_K_per_cm3": 3.2e+19, "conduction_bottom_at": "M", "distance_to_the_next_conduction_band_eV": 2.16, "hole_mass_mₑ": 1.9, "hole_masses_by_direction_mₑ": {"in the ab plane": 1.8, "along c": 2.2}, "hole_density_of_states_mass_mₑ": 1.8, "effective_density_of_valence_states_at_300_K_per_cm3": 6.2e+19, "valence_top_at": "Γ", "distance_to_the_next_valence_band_eV": 1.78}, "structure": {"cell": {"a": 4.555, "c": 6.915}, "sites": [["Na", "1a", 0, 0, 0], ["Mg", "2d", "1/3", "2/3", 0.3492], ["Rh", "1b", 0, 0, 0.5], ["H", "2d", "1/3", "2/3", 0.0921], ["H", "6i", 0.1668, 0.8332, 0.6404]], "relaxed_in": "r²SCAN", "starting_structure": "a calculated one from the Alexandria database"}, "ground_state": {"method": "r²SCAN", "program": "dft", "energy_above_hull_meV_per_atom": 36, "magnetic_order": "none"}, "run_times": {"this_property": ["r²SCAN single point with band energies, 2 runs (12 atoms, 100 k-points): 7 s (bands at 54 k-points) and 8 s (bands at 52 k-points) on 4 vCPUs (Intel Xeon).", "r²SCAN single point with band energies, 4 runs (12 atoms, 100 k-points): from 7 s (bands at 320 k-points) to 9 s (bands at 257 k-points) on 16 vCPUs (Intel Xeon), summing to 31 s.", "BoltzTraP2, band interpolation and Boltzmann transport (12 atoms, 2 bands, 579 irreducible k-points): 22 s on 4 vCPUs (AMD EPYC).", "Together these used 11 vCPU-minutes."]}}